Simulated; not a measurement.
{"fragment": "SiH3Cl", "formula": "SiH3Cl", "covered_by": "PF3*, 7 in the cell, or 4.4 a nm²", "face": "IrSi(011)", "about": "Part of a network of reactions for the thermal atomic layer deposition of IrSi on itself. The slab was cut from the crystal at rev-vdW-DF2's lattice (a = 5.556, b = 3.295, c = 6.265 Å), and is 7.4 Å thick, with its lowest 50% of atoms held and Si outermost. In rev-vdW-DF2 it had the lowest surface energy, by only 1 to 3%, of 38 endings of 9 low-index faces that aren't polar, each in its smallest cell, at chemical potentials midway between those of the film's equilibria with its two neighbouring solids. In rev-vdW-DF2's tests of this slab with Cl, CO and an adatom, a finer k-mesh than the energies' moved an energy of adsorption by up to 0.03 eV (1.6%), and more held layers by 0.07 eV (4.1%), where the percentages are of those energies' mean size.", "method": "Plane-wave PAW DFT in our DFT code. rev-vdW-DF2 made the structures and vibrations, from starts that learned potentials proposed, and r²SCAN+rVV10, optB88-vdW and RPBE are single points on those structures. optB88-vdW is close kin to rev-vdW-DF2, so their agreement shows little. RPBE has no dispersion, so it binds large fragments too weakly, to the slab and to each other. A star marks what is adsorbed. Energies are electronic, with no zero-point energy unless they say so. PET-MAD ran with D3 dispersion. The slab is Ir48Si48, with its lowest 48 atoms held, in a cell of 1.57 nm² by 27.5 Å, with a dipole correction. Its k-mesh is 2×2 shifted for structures and 2×2 shifted for energies, which are extrapolated from a Gaussian smearing of 0.2 eV. Each energy had a search for lower electronic states. rev-vdW-DF2's also tested for a magnet, and the other methods have spin only where it found one. In a bond or a structure the slab's atoms are marked (s) and the layer's (l), and z is from the slab's highest atom under the layer alone. Atoms count as bonded within 1.22 times the sum of their covalent radii plus 0.1 Å, and hollows of different stacking aren't told apart. Wavenumbers are with the slab held still, so by the reduced mass the stretch of a bond to one of its atoms is too low, by up to about half where that atom is much the lighter. The layer is held still too, so the stretch of a heavy atom's bond to one of its light atoms can be several times too low. The layer's copies are spectators, and whatever the equation names is added to them. Every structure has that same count, which stay whole on the slab but are arranged anew, and its energy is taken against the layer alone, as its own search arranged it, which needn't be the lowest way. What is added can squeeze the spectators into the rest of a small cell, which can cost more than on a wide face at this coverage. Only a metal atom that is added, bare or in a complex, may bond to spectators, and not if one of its ligands is their like. Any other bond to one counts as another species, and so as another step. Whether such a layer would form, or last at a process's temperature, isn't tested here.", "the_layer_alone_in_rev-vdW-DF2": {"copies_by_their_bonds": {"P to 1 Ir": 7}}, "known_errors": ["Against 9 binding energies of H, O and small molecules on Ru, Rh and Ir, derived from measurements, the mean absolute error was 0.33 eV (29% of the mean size) in rev-vdW-DF2, 0.49 (43%) in r²SCAN+rVV10, 0.33 (29%) in optB88-vdW and 0.29 (25%) in RPBE. In rev-vdW-DF2, all of them were too strong. RPBE's error is mostly that of NH₃ and two alkanes, which it binds too weakly or not at all. In rev-vdW-DF2, 7 differences between them of over 0.2 eV (0.61 on average) were 25% off, and 100% had the right sign. So rev-vdW-DF2 missed our pass mark (0.2 eV and 25%, with differences under 50% off and 85% right in sign). Trends between faces are barely tested. No measured case had a halogen, a precursor or a large ligand, or was on Mo or a compound.", "That check is of clean faces. Among spectators only two values were checked, water's binding among O on Ru and CO's barrier to burning among O on Rh (with 0.44 of a layer, against the measured 0.5), and the mean absolute error was 0.18 eV (20% of the mean size) in rev-vdW-DF2, 0.33 (37%) in r²SCAN+rVV10, 0.18 (21%) in optB88-vdW and 0.27 (30%) in RPBE. These are too few for a pass.", "A lower arrangement may exist. A fragment that is no step's reactant has seldom had such a start.", "Of 161 random states and tops on covered faces, a search twice as long from another seed found one lower by over 0.1 eV for 29 (18%), by 1.12 eV at most, and only a higher one for 25. It found one for 1 of the 2 that had none.", "In 14 random cases with no spin in the narrower cells, VASP's r²SCAN+rVV10 gave the saddles' heights over their two ends within 0.008 eV of this program's on average (1.0% of their mean size), and 0.04 eV at worst."], "search": "The learned potential PET-MAD relaxed 56 starts, and then 32 changes to the lowest. The starts brought the free molecule down onto the layer or into a hole in it, or took its poses from the clean face, so a lower form may lie behind a barrier. One more had DFT's state on the clean face, held while the spectators settled. Some were set aside, as a spectator broke up (12 starts); it broke up (4 starts). Another learned potential relaxed the lowest again. DFT relaxed 4 of the proposed structures.", "reaction": "SiH3Cl(g) → SiH3Cl*", "its_energy_eV": {"covered": {"rev-vdW-DF2": -0.27, "r²SCAN+rVV10": -0.32, "optB88-vdW": -0.4, "RPBE": 0.25, "range": "0.65 eV, 210% of their mean size (0.13 eV without RPBE)", "signs": "differ, but only by RPBE's"}, "clean": {"rev-vdW-DF2": -0.39, "r²SCAN+rVV10": -0.46, "optB88-vdW": -0.43, "RPBE": 0.2}}, "rise_from_the_clean_face_eV": {"rev-vdW-DF2": 0.12, "r²SCAN+rVV10": 0.13, "optB88-vdW": 0.03, "RPBE": 0.04, "range": "0.10 eV, of values near zero (0.10 eV without RPBE)", "signs": "too near zero to tell"}, "in_rev-vdW-DF2": {"bonded": "it lies clear of the slab", "bonded_on_the_clean_face": "no bond to the slab", "bonds_to_the_slab_Å": "none, and the nearest contact is 3.77 Å", "own_bonds_Å": {"Si1–H2": 1.49, "Si1–H3": 1.49, "Si1–H4": 1.49, "Si1–Cl5": 2.07}, "bader_charge_e": 0.03, "bader_charges_e": {"Si1": 2.69, "H2": -0.64, "H3": -0.65, "H4": -0.64, "Cl5": -0.74}, "work_function_eV": {"the_layer_alone": 5.32, "with_it": 5.08}, "wavenumbers_cm-1": "34 41 59 64 78 120 515 639 641 916 927 930 2182 2196 2202", "to_the_nearest_spectators_Å": ["Cl5–F(l) 3.05", "Si1–F(l) 3.24", "Cl5–F(l) 3.32"], "structure_Å": "Si1 0.00 0.00 5.08; H2 0.92 1.17 5.07; H3 0.31 -0.91 6.21; H4 -1.42 0.44 5.13; Cl5 0.30 -1.07 3.32; F(l) 1.23 -3.84 2.46; F(l) -0.69 1.94 2.57; F(l) 2.89 0.81 2.41"}, "doubts": ["Some of these results are doubtful; see the notes after them."], "notes_on_the_results": {"doubts": ["In rev-vdW-DF2 4 of 5 starts of SiH3Cl* on the clean face didn't stay as they were. The lowest of those became SiH2* + Cl* + H*, 1.95 eV below the given state, which may be short-lived."]}, "run_times": ["a search for a fragment's layers with the learned potential PET-MAD (144 atoms): 4,819 s on 16 vCPUs (AMD EPYC).", "anneals by molecular dynamics, and relaxations with a learned potential, and not DFT (124 atoms): 102 s on one shared H100.", "relaxations with a learned potential, and not DFT, 2 runs (124 to 129 atoms): 2 s each on one shared H100.", "rev-vdW-DF2 relaxation of a slab in our DFT code, 8 runs (124 to 129 atoms): 164 to 572 s each on 16 vCPUs (AMD EPYC, Intel Xeon).", "rev-vdW-DF2 single point on a slab in our DFT code, with a search for lower electronic states, 4 runs (124 to 129 atoms): 40 to 1,029 s each on 16 vCPUs (AMD EPYC, Intel Xeon).", "a search for a fragment's poses with the learned potential PET-MAD (101 atoms): 256 s on 16 vCPUs (Intel Xeon).", "a search for a fragment's poses among spectators with the learned potential PET-MAD (129 atoms): 452 s on 16 vCPUs (AMD EPYC).", "a search for spectators' places around a held fragment with the learned potential PET-MAD (129 atoms): 342 s on 16 vCPUs (AMD EPYC).", "r²SCAN+rVV10 single point on a slab in our DFT code, with a search for lower electronic states, 2 runs (124 to 129 atoms): 326 to 393 s each on 16 vCPUs (Intel Xeon).", "optB88-vdW single point on a slab in our DFT code, with a search for lower electronic states, 2 runs (124 to 129 atoms): 51 to 105 s each on 16 vCPUs (AMD EPYC, Intel Xeon).", "RPBE single point on a slab in our DFT code, with a search for lower electronic states, 2 runs (124 to 129 atoms): 59 to 89 s each on 16 vCPUs (AMD EPYC, Intel Xeon).", "rev-vdW-DF2 force constants of an adsorbate by finite differences in our DFT code (129 atoms): 748 s on 16 vCPUs (AMD EPYC)."]}